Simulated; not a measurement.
{"material": "perovskite LaScO₃, as a (001) film at +1% biaxial strain", "wanted": "its permittivity, soft modes and gap, as a capacitor's dielectric", "series": ["perovskite LaMO₃, as a (001) film at +1% biaxial strain: M changes", "perovskite LaScO₃, as a (001) film under biaxial strain: the strain changes", "perovskite AScO₃, as a (001) film at +1% biaxial strain: A changes"], "method": "Plane-wave PAW DFT in VASP 6.6.1 (a patched build, r10), at 0 K and without spin, in a neutral periodic cell, La₄Sc₄O₁₂. It has a cutoff of 600 eV, mostly the GW potentials, a correction for Pulay stress, and 16 k-points, moved a quarter of a step off Γ. The learned potential PET-MAD searched for distortions from 34 shaken starts, in 2 orientations, and PBEsol relaxed its lowest 2 minima and went on from the lowest. Each functional relaxed the atoms and the lattice itself, and went on downhill wherever a vibration at Γ was unstable, alone or with a strain, whose stiffness was taken from the learned potential. So only distortions with this cell's period were tried. The film is a bulk cell with no surfaces, which can stretch and shear out of its plane. Its strain is counted from the stress-free cell's lattice in the same functional, made cubic at its own volume, and is positive in tension. Force constants are by central differences: along all 57 directions in PBEsol, and along the soft and polar ones (9 in r²SCAN+rVV10 and 9 in the LDA) in the others, with PBEsol's between the rest. Optical permittivities and Born charges are by perturbation theory, which VASP doesn't have for meta-GGAs. So each permittivity that is labelled r²SCAN+rVV10 has that functional's structure and forces, but PBEsol's optical part and Born charges on that structure. For fields of 1 MV/cm, the atoms are relaxed at fixed strain under the field's forces on their zero-field Born charges, with the symmetry that the field leaves. Gaps are on a finer mesh through Γ. A hybrid's is for the r²SCAN+rVV10 structure, as PBEsol's gap there plus the hybrid's change from it on a coarse mesh. The dielectric-dependent hybrid is PBE0 with its share of exact exchange set to 1 over PBEsol's mean optical permittivity there.", "definitions": "Permittivities are relative and at fixed strain, for one domain with classical ions at 0 K, and have no part from moving walls, hopping defects or carriers. a, b and c are the conventional axes of the ideal perovskite structure, as this cell deforms them. Where it shears them, values along a, b and c are along the three perpendicular directions that lie nearest to them. A mean is a third of the trace. A numerical range is for every force constant being 0.1 eV/Å² stiffer or softer, and a permittivity is given as over a value where a direction that carries a dipole is too flat to resolve. The permittivity between two fields is the change in electric displacement over the change in field, each applied to the relaxed cell. An axis's soft mode is the lowest transverse vibration that gives at least a tenth of the ions' permittivity along it, or else the one that gives most. Where several give about a tenth, a slight change in the forces can change which that is. Even with no strain, a film's plane can split equal vibrations, and so their share. A negative frequency is an imaginary one. A polar distortion is one that allows a polarisation which the ions on their ideal sites wouldn't, and may be only a dopant's off-centring. Shifts are from the nearest ideal sites, less the anions' mean shift. Their polarisation has no part from the electrons, and includes that of the atoms that move around a dopant or vacancy, which isn't ferroelectricity. Space groups hold within 0.012 Å, and coordinations are Hoppe's effective ones. A cell's framework is the bonds of the cations on Sc's sites, up to 1.3 times each one's mean length. The cell counts as its phase while it keeps most of the ideal framework's bonds, gains few others, and keeps roughly its shape, so it may be tilted, distorted, or rebuilt around a dopant.", "known_errors": ["Against measurements, where the first method is judged by marks that were set beforehand. In these checks alone, a cell with any polar distortion counts as having a 1/ε of 0, since none of the measured crystals is ferroelectric.", "1/ε of zirconates, hafnates, scandates and like perovskites at room temperature, in r²SCAN+rVV10, PBEsol and the LDA: 22 values are off by a mean 10%, 13% and 11%, or with signs −2.5%, −8% and −2.3% (mark 20%). That passes.", "1/ε between undoped oxides or their axes, in r²SCAN+rVV10, PBEsol and the LDA: 20 changes are off by 23%, 24% and 26% of their mean size (mark 50%); the sign is right in 20, 20 and 20 of 20 (mark 80%). That passes. Scored again afterwards, with each polar cell's own permittivity: 20 changes are off by 24%, 26% and 26% of their mean size; the sign is right in 20, 19 and 20 of 20.", "Anatase's soft mode under strain, with no measurement on strained rutile, in r²SCAN+rVV10, PBEsol and the LDA: 3 changes are off by 113%, 121% and 62% of their mean size (mark 50%); the sign is right in 3, 3 and 3 of 3 (mark 100%). That misses.", "The permittivity in a field has no check against measurements for such oxides.", "Undoped oxides' soft modes at room temperature, in r²SCAN+rVV10, PBEsol and the LDA: 11 values are off by a mean 17%, 27% and 15%, or with signs −14%, −27% and −9% (mark 15%). That misses.", "Lattice constants from rutile to RuO₂, IrO₂ and SnO₂, in r²SCAN+rVV10, PBEsol and the LDA: 6 changes are off by 10%, 17% and 16% of their mean size (mark 20%); the sign is right in 6, 6 and 6 of 6 (mark 100%). That passes.", "Undoped oxides' lattice constants at room temperature, in r²SCAN+rVV10, PBEsol and the LDA: 12 values are off by a mean 0.2%, 0.3% and 1.2%, or with signs −0.2%, −0.3% and −1.2% (mark 0.5%). That passes.", "Undoped oxides' optical permittivity, which for the first method is PBEsol's on its structure, in r²SCAN+rVV10, PBEsol and the LDA: 7 values are off by a mean 15%, 16% and 15%, or with signs 15%, 16% and 15% (mark 10%). That misses.", "Undoped oxides' gaps, mostly optical ones, in HSE06, the dielectric-dependent hybrid, r²SCAN+rVV10, PBEsol and the LDA: 18 values are off by a mean 8%, 6%, 29%, 42% and 40%, or with signs −2.6%, 3.0%, −29%, −42% and −40% (mark 10%); 11 changes are off by 38%, 20%, 38%, 48% and 43% of their mean size (mark 50%); the sign is right in 10, 11, 10, 9 and 10 of 11 (mark 80%). That passes.", "A ferroelectric cell's permittivity is that of one frozen domain. So a dopant or strain that makes it more polar can lower it here, and yet raise it at room temperature, by bringing the Curie point nearer. No such permittivity has a check against measurements.", "A finer k-mesh moved a soft mode's force constant by up to 0.1 eV/Å² in rutile, anatase and SrTiO₃, which is about 3% of a permittivity of 100, and 30% of one of 1,000. Equivalent axes can differ by as much. Four cases were repeated whole on finer meshes, which moved their gaps by under 1%.", "In the first 63 repeats in Quantum ESPRESSO, with other potentials, PBEsol's 1/ε differed by a median 3%. Soft crystals differed more: KTaO₃'s permittivity was about 330 here and 2,500 there, and BaO's 109 and 75.", "The learned potential slightly favours polar forms. Of the first 135 cells that were searched again from another seed, two ended lower, by 1 and 4 meV per formula unit. "], "static_permittivity_normal_to_the_film": {"r²SCAN+rVV10": 28.9, "PBEsol": 30.1, "LDA": 28.5}, "static_permittivity_along_a_b_c": {"r²SCAN+rVV10": [32.4, 32.7, 28.8], "PBEsol": [34.1, 35.7, 30.1], "LDA": [32.4, 33.9, 28.5]}, "mean_static_permittivity": {"r²SCAN+rVV10": 31.3, "PBEsol": 33.3, "LDA": 31.6}, "principal_static_permittivities": {"r²SCAN+rVV10": [28.5, 32.7, 32.8], "PBEsol": [29.5, 34.7, 35.7], "LDA": [28.0, 32.9, 33.9]}, "optical_permittivity_along_a_b_c": {"PBEsol on the r²SCAN+rVV10 structure": [5.12, 4.98, 5.13], "PBEsol": [5.12, 4.96, 5.12], "LDA": [5.14, 4.98, 5.14]}, "normal to the film": {"static_permittivity's_numerical_range": {"r²SCAN+rVV10": [28.4, 29.4], "PBEsol": [29.6, 30.7], "LDA": [28.1, 29.0]}, "permittivity_between_fields_of_±1_MV_per_cm": {"r²SCAN+rVV10": 28.7, "PBEsol": 30.4, "LDA": 28.7}, "polarisation_gained_in_each_field_uC_per_cm2": {"r²SCAN+rVV10": [2.45, 2.45], "PBEsol": [2.6, 2.6], "LDA": [2.45, 2.45]}, "energy_stored_in_each_field_J_per_cm3": {"r²SCAN+rVV10": [1.22, 1.22], "PBEsol": [1.31, 1.31], "LDA": [1.23, 1.23]}}, "soft_mode_along_a_b_c_per_cm": {"r²SCAN+rVV10": [156, 135, 156], "PBEsol": [151, 129, 151], "LDA": [156, 134, 156]}, "its_share_of_the_ions'_permittivity": {"r²SCAN+rVV10": [0.36, 0.59, 0.24], "PBEsol": [0.35, 0.59, 0.26], "LDA": [0.34, 0.6, 0.26]}, "the_cell's_lowest_and_highest_optical_vibration_per_cm": {"PBEsol": [89, 650]}, "gap_eV": {"r²SCAN+rVV10": 4.49, "PBEsol": 3.92, "LDA": 3.87, "HSE06": 5.85, "dielectric-dependent hybrid": 6.05}, "dielectric-dependent_hybrid's_share_of_exact_exchange": 0.197, "space_group": {"r²SCAN+rVV10": "P2_1/m", "PBEsol": "P2_1/m", "LDA": "P2_1/m"}, "a_b_c_A": {"r²SCAN+rVV10": [4.082, 4.082, 4.013], "PBEsol": [4.067, 4.067, 3.999], "LDA": [4.033, 4.033, 3.966]}, "angles_deg": {"r²SCAN+rVV10": [90.0, 88.8, 90.0], "PBEsol": [90.0, 88.7, 90.0], "LDA": [90.0, 88.8, 90.0]}, "volume_per_formula_unit_A3": {"r²SCAN+rVV10": 66.85, "PBEsol": 66.14, "LDA": 64.48}, "mean_polar_shift_of_Sc_along_a_b_c_A": {"r²SCAN+rVV10": [0.0, 0.0, 0.0], "PBEsol": [0.0, 0.0, 0.0], "LDA": [0.0, 0.0, 0.0]}, "mean_angle_at_the_anions_that_join_octahedra_deg": {"r²SCAN+rVV10": 148.6, "PBEsol": 147.8, "LDA": 148.3}, "as_a_film": {"normal_along_a_b_c": [-0.01, 0.0, 1.0], "mean_stress_in_the_plane_GPa": {"r²SCAN+rVV10": 3.0, "PBEsol": 2.9, "LDA": 3.2}, "energy_over_the_stress-free_cell_meV_per_formula_unit": {"r²SCAN+rVV10": 13.0, "PBEsol": 12.8, "LDA": 14.2}}, "what_explains_them_in_r²SCAN+rVV10": {"by_element": {"La": {"mean_bond_A": 2.523, "shortest_bond_A": 2.383, "coordination": 6.5, "largest_shift_A": 0.26, "mean_PBEsol_born_charge_along_a_b_c_e": [4.31, 3.95, 4.28]}, "Sc": {"mean_bond_A": 2.108, "shortest_bond_A": 2.081, "coordination": 6.0, "largest_shift_A": 0.0, "mean_PBEsol_born_charge_along_a_b_c_e": [4.03, 4.01, 4.12]}, "O": {"largest_shift_A": 0.58, "mean_PBEsol_born_charge_along_a_b_c_e": [-2.78, -2.66, -2.8]}}, "framework's_bonds": {"ideal": 24, "lost": 0, "new": 0}, "valence_edge": {"over_the_mean_potential_at_the_oxygen_cores_eV": 121.54, "elements'_shares": {"O": 0.95}}, "conduction_edge": {"over_the_mean_potential_at_the_oxygen_cores_eV": 126.03, "elements'_shares": {"Sc": 0.58, "La": 0.37}}}, "changes": {"from": "perovskite LaScO₃, as a (001) film at 0% biaxial strain", "1000 over the static permittivity normal to the film": {"r²SCAN+rVV10": 0.9, "PBEsol": 1.0, "LDA": 1.1, "methods_agree_on_the_sign": "yes"}, "1000 over the mean static permittivity": {"r²SCAN+rVV10": -1.7, "PBEsol": -1.6, "LDA": -1.8, "methods_agree_on_the_sign": "yes"}, "the permittivity between fields of ±1 MV/cm normal to the film": {"r²SCAN+rVV10": -0.8, "PBEsol": -0.8, "LDA": -0.8, "methods_agree_on_the_sign": "too close to tell"}, "the gap, in eV": {"r²SCAN+rVV10": -0.02, "PBEsol": -0.01, "LDA": -0.02, "HSE06": -0.02, "dielectric-dependent hybrid": -0.02, "methods_agree_on_the_sign": "too close to tell"}}, "r²SCAN+rVV10_structure": {"cell_A": [[4.164, 0.0, 4.012], [-4.0, 0.0, 4.012], [0.0, -8.164, 0.0]], "fractional_positions": {"La": "0.9562 0.0103 0.5000; 0.0438 0.9897 0.0000; 0.4574 0.4874 0.5000; 0.5426 0.5126 0.0000", "Sc": "0.0000 0.5000 0.7500; 0.0000 0.5000 0.2500; 0.5000 0.0000 0.7500; 0.5000 0.0000 0.2500", "O": "0.0326 0.5972 0.5000; 0.9674 0.4028 0.0000; 0.2043 0.2043 0.6986; 0.5306 0.9027 0.5000; 0.2043 0.2043 0.3014; 0.4694 0.0973 0.0000; 0.2960 0.7039 0.8034; 0.2960 0.7039 0.1966; 0.7040 0.2961 0.6966; 0.7957 0.7957 0.8014; 0.7040 0.2961 0.3034; 0.7957 0.7957 0.1986"}}, "run_times": ["a search with the learned potential PET-MAD, 2 runs (20 atoms): 59 to 70 s each on 16 vCPUs (AMD EPYC).", "PBEsol relaxation in VASP, 5 runs (20 atoms): 161 to 726 s each on 16 vCPUs (AMD EPYC, Intel Xeon).", "PBEsol forces on displaced atoms in VASP, 5 runs (20 atoms): 623 to 1,117 s each on 16 vCPUs (AMD EPYC, Intel Xeon).", "r²SCAN+rVV10 relaxation in VASP, 2 runs (20 atoms): 643 to 767 s each on 16 vCPUs (Intel Xeon).", "PBEsol permittivity and Born charges by perturbation theory in VASP, 3 runs (20 atoms): 793 to 2,696 s each on 16 vCPUs (AMD EPYC, Intel Xeon).", "r²SCAN+rVV10 forces on displaced atoms in VASP, 5 runs (20 atoms): 734 to 1,134 s each on 16 vCPUs (AMD EPYC, Intel Xeon).", "r²SCAN+rVV10 relaxation under constant forces in VASP (20 atoms): 1,156 s on 16 vCPUs (AMD EPYC).", "r²SCAN+rVV10 levels on a fine mesh in VASP (20 atoms): 745 s on 16 vCPUs (AMD EPYC).", "PBEsol relaxation under constant forces in VASP (20 atoms): 304 s on 16 vCPUs (AMD EPYC).", "PBEsol levels on a fine mesh in VASP, 3 runs (20 atoms): 164 to 281 s each on 16 vCPUs (AMD EPYC, Intel Xeon).", "LDA relaxation in VASP, 2 runs (20 atoms): 294 to 309 s each on 16 vCPUs (AMD EPYC, Intel Xeon).", "LDA forces on displaced atoms in VASP, 2 runs (20 atoms): 513 to 837 s each on 16 vCPUs (AMD EPYC).", "LDA permittivity and Born charges by perturbation theory in VASP (20 atoms): 800 s on 16 vCPUs (AMD EPYC).", "LDA relaxation under constant forces in VASP (20 atoms): 184 s on 16 vCPUs (AMD EPYC).", "LDA levels on a fine mesh in VASP (20 atoms): 238 s on 16 vCPUs (AMD EPYC).", "HSE06 single point in VASP, 2 runs (20 atoms): 379 to 405 s each on 32 vCPUs (AMD EPYC).", "dielectric-dependent hybrid single point in VASP (20 atoms): 496 s on 32 vCPUs (AMD EPYC)."]}